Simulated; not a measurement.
{"formula": "K5AuO2I2", "space_group": "Pbam", "property": "band gap", "method": {"name": "HSE06, without phonons or spin–orbit coupling, but for the values that name the coupling", "program": "dft", "known_error": "In our tests on 150 semiconductors to which it gave 1 to 4 eV, HSE06 missed the measured gap by 0.3 eV on average, and was up to about 1 eV too narrow in ionic ones."}, "notes": ["The change that spin–orbit coupling makes to the gap is from HSE06 made self-consistent with it.", "In our tests on 16 gaps under 4 eV, HSE06 with the coupling was 0.2 eV narrower than measured on average, and it can be 1 eV narrower in an ionic crystal."], "structure": {"cell": {"a": 7.131, "b": 13.928, "c": 5.459}, "sites": [["K", "2a", 0, 0, 0], ["K", "4g", 0.0966, 0.2608, 0], ["K", "4h", 0.1684, 0.6008, 0.5], ["Au", "2c", 0, 0.5, 0], ["O", "4g", 0.1837, 0.6108, 0], ["I", "4h", 0.1537, 0.8551, 0.5]], "relaxed_in": "r²SCAN+rVV10", "starting_structure": "a measured one from the Crystallography Open Database"}, "values": {"band_gap_eV": 3.45, "gap_type": "direct", "valence_top_at": "Γ", "conduction_bottom_at": "Γ", "least_direct_gap_eV": 3.45, "band_gap_with_spin_orbit_eV": 3.36, "gap_type_with_spin_orbit": "indirect", "least_direct_gap_with_spin_orbit_eV": 3.39}, "ground_state": {"method": "r²SCAN+rVV10", "program": "dft", "energy_above_hull_meV_per_atom": 0, "band_gap_eV": 2.56, "band_gap_with_spin_orbit_eV": 2.46, "magnetic_order": "none"}, "run_times": {"this_property": ["HSE06 single point with band energies (20 atoms, 30 k-points, bands at 7 k-points): 46 s on 32 vCPUs (AMD EPYC).", "HSE06 single point with band energies (20 atoms, 8 k-points, bands at 1 k-point): 29 s on 16 vCPUs (AMD EPYC).", "HSE06+SOC single point with band energies (20 atoms, 8 k-points, bands at 1 k-point): 2.5 min on 32 vCPUs (AMD EPYC).", "Together these used 1.9 vCPU-hours."]}}